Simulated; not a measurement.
{"material": "amorphous SiO₂/largely crystalline HfO₂ with an oxide layer of 50% Eu and 50% Zr", "family": "dipole layers between amorphous silica and largely crystalline hafnia", "design": {"dopant": "Zr", "codopant": "Eu", "share": 50}, "added_cations_1e14_per_cm2": {"Eu": 3.63, "Zr": 3.63}, "method": "Learned potentials made this structure. NEP89 quenched the two films, and PET-MAD relaxed them, and then, with every mass set to 25 u, melted the middle of the stack at 5000 K, held it at 3200 K for 4.5 ps, cooled it to 1400 K in 9 ps and then to 100 K, and relaxed it. r²SCAN in VASP at 420 eV (PAW, Γ point, dipole correction) then relaxed it for up to 12 steps, towards 0.12 eV/Å. Atoms tagged 0 stayed where the potentials put them, and those tagged 2 moved as one body. A threshold shift is the vacuum step of a blank, which is the same stack with a layer of HfO₂, less this stack's. The learned potential is poor for open 4f shells, so it melted Y in place of Eu, and only the DFT relaxation tells the two apart. There Eu is trivalent, with its 4f electrons held in the core, so their levels are left out of the gap. Our DFT code has no PAW file of Eu, Gd or Yb with 4f in the core, so VASP calculated these cells. The undoped ones are our DFT code's.", "check_against_measurements": "This method missed its check: for six elements, differences between mean shifts were 0.32 V off, where 0.25 was allowed and predicting no change gives 0.44. That supports a large change's direction, and not its size. The other quantities are unchecked. No measured shift was compared for Eu. No measured shift was compared for Zr.", "limits": "There is no silicon channel, gate metal or fixed charge, and the layer was put at the interface by hand. The potentials have no explicit long-range electrostatics. PET-MAD's energies favour large dipoles more than r²SCAN's do, so it probably exaggerates differences between layers. The slab's free faces can set its gap. The melt's height is fixed by an assumed volume for each oxide, which the added thickness mostly repeats.", "note": "This is one small glass. Its step scatters from glass to glass by 0.6 to 1.2 V, depending on the layer, so only the mean of many is a prediction. A state's shares are of its weight inside VASP's PAW spheres, and another division would give other shares.", "zero_of_the_shifts": "The blank only adds HfO₂ to HfO₂, which should shift nothing, yet its vacuum step lies 0.26 ± 0.05 V from that of the stack with no layer, for an unknown cause. So the zero of these shifts is unsure by about that much, and those from the blank were mostly more negative than the measured ones.", "threshold_shift_of_all_cells_V": {"mean": -0.274, "standard_error": 0.07, "cells": 127, "mean_from_the_stack_with_no_layer": -0.013}, "r2SCAN": {"vacuum_step_hafnia_less_silica_eV": -1.997, "slab_gap_eV": 3.706, "highest_filled_state_shares": {"O": 0.97, "Si": 0.02, "Hf": 0.0, "Zr": 0.0, "Eu": 0.01}, "lowest_empty_state_shares": {"O": 0.17, "Si": 0.0, "Hf": 0.09, "Zr": 0.57, "Eu": 0.17}, "threshold_shift_V": 0.337, "largest_force_left_eV_per_angstrom": 0.063, "dopants": {"Eu": {"effective_coordination_number": 4.75, "oxygen_bond_angstrom": 2.273, "share_of_its_oxygens_on_Si": 0.47, "share_of_its_oxygens_on_Hf": 0.47}, "Zr": {"effective_coordination_number": 5.04, "oxygen_bond_angstrom": 2.087, "share_of_its_oxygens_on_Si": 0.33, "share_of_its_oxygens_on_Hf": 0.56}}, "Si_O_Si_bridges": 43, "oxygens_on_one_Si": 10, "O_O_bonds": 0}, "structure_from_the_learned_potentials": {"cell_angstrom": [10.5, 10.5, 29.0], "elements": "O O O O O O Si O O O O Si O Si O O O O O O Si Si O O O Si O O Si Si O O Si O O O Si Si O O O Si O Si O Si O O O O O Si Si Si O O Si Si O Si O Si O Si O O O Si O O O Si O Hf Hf O O Hf O Hf Hf O O Hf O O Hf O O O O O Hf Hf Hf O O O O O O Hf O Hf O O O Hf O Hf O Hf Hf Hf O O Hf O O O O O O Hf O O O O O O O O Hf O O O Hf Hf O O Hf Hf O O O O Zr O O Eu Zr O Eu O Zr O Eu Eu O Zr O O O O O O", "tags": "0111001010010010101010111001010000101100101101000110011100100100110111011222112211222222211111112221222212221112211111212111122211211221212221111111111111111111111111", "positions_angstrom": [[5.513, 0.102, 5.411], [9.651, 0.647, 9.688], [3.929, 3.692, 13.514], [5.907, 7.245, 10.521], [1.048, 9.253, 6.175], [4.401, 6.578, 8.3], [4.372, 3.382, 9.55], [0.268, 1.223, 5.37], [5.368, 0.786, 12.432], [9.171, 1.807, 7.356], [7.974, 6.078, 5.242], [6.104, 1.151, 11.094], [6.774, 4.021, 6.22], [9.333, 6.546, 7.984], [8.793, 3.284, 13.734], [2.059, 8.61, 8.489], [8.757, 9.358, 11.446], [5.366, 3.629, 8.302], [9.582, 6.57, 9.573], [2.837, 3.448, 8.862], [4.97, 7.77, 9.285], [8.251, 4.642, 6.021], [4.331, 4.397, 10.844], [10.237, 5.795, 11.955], [5.193, 5.919, 12.731], [6.03, 10.327, 8.426], [4.247, 4.987, 6.258], [6.339, 10.47, 9.977], [10.263, 1.562, 8.509], [2.215, 8.776, 10.083], [8.074, 7.434, 7.429], [4.642, 2.486, 6.003], [9.298, 1.867, 5.736], [9.106, 3.44, 5.299], [10.322, 0.792, 12.181], [2.879, 0.58, 5.91], [7.13, 3.282, 13.898], [4.896, 4.357, 12.377], [4.71, 0.629, 7.885], [7.489, 8.835, 5.315], [2.228, 1.193, 13.044], [4.408, 0.924, 6.295], [1.257, 7.653, 10.764], [1.414, 1.007, 11.681], [7.22, 0.104, 7.372], [5.834, 7.303, 12.162], [5.75, 8.758, 8.188], [9.016, 5.047, 7.41], [2.831, 7.26, 6.354], [1.595, 2.455, 10.962], [1.868, 10.234, 10.76], [1.318, 0.357, 6.291], [1.547, 7.996, 7.081], [1.482, 3.544, 9.75], [5.273, 8.518, 12.989], [1.318, 5.107, 10.063], [7.268, 7.373, 5.996], [4.265, 6.544, 6.678], [7.744, 1.41, 11.402], [5.257, 3.793, 6.689], [1.049, 0.831, 7.828], [8.448, 8.614, 12.862], [5.643, 7.14, 6.035], [7.098, 10.354, 5.76], [5.09, 2.115, 10.26], [3.809, 8.5, 10.19], [0.276, 7.023, 7.364], [9.036, 0.453, 11.171], [7.494, 7.288, 12.599], [0.169, 3.049, 8.97], [8.124, 0.929, 5.098], [0.348, 6.301, 10.591], [0.376, 4.921, 18.177], [0.376, 1.936, 23.471], [0.377, 7.191, 23.469], [5.629, 3.089, 23.893], [6.075, 10.396, 16.492], [5.442, 3.494, 18.779], [9.13, 8.341, 23.894], [9.127, 9.776, 22.365], [0.337, 0.76, 19.777], [9.214, 9.989, 20.207], [2.122, 8.339, 23.895], [7.376, 7.192, 23.474], [7.376, 0.687, 21.885], [3.876, 0.687, 21.883], [2.127, 4.525, 22.372], [5.627, 8.34, 23.902], [9.127, 5.898, 23.843], [5.573, 4.885, 20.292], [3.621, 0.709, 15.451], [0.511, 10.262, 18.014], [5.542, 8.839, 17.784], [2.096, 10.359, 16.663], [7.418, 0.988, 19.85], [9.703, 8.023, 13.745], [7.38, 3.413, 22.078], [3.877, 5.938, 21.887], [0.38, 5.93, 21.89], [8.923, 3.345, 16.796], [0.378, 3.404, 22.08], [3.876, 7.189, 23.474], [5.624, 0.649, 23.839], [2.126, 9.774, 22.364], [3.898, 4.99, 18.08], [0.376, 8.654, 22.071], [2.129, 5.896, 23.844], [5.628, 4.529, 22.368], [3.662, 9.922, 18.01], [3.988, 0.623, 19.721], [8.012, 0.223, 18.096], [5.626, 9.777, 22.37], [9.13, 4.527, 22.372], [7.18, 6.44, 19.669], [5.286, 7.366, 19.428], [9.063, 4.864, 20.185], [2.135, 3.784, 18.152], [5.715, 10.0, 19.987], [2.125, 3.086, 23.901], [6.971, 4.732, 14.682], [3.877, 3.412, 22.083], [9.249, 8.827, 16.278], [2.166, 4.649, 20.138], [3.716, 6.185, 19.834], [2.114, 7.274, 19.822], [9.126, 0.646, 23.838], [3.878, 8.66, 22.085], [0.376, 0.68, 21.886], [6.896, 5.232, 18.118], [3.507, 2.334, 18.66], [7.376, 5.939, 21.89], [0.672, 2.43, 18.655], [9.17, 8.882, 18.397], [9.127, 3.088, 23.898], [5.625, 5.898, 23.842], [0.917, 1.176, 15.406], [7.377, 1.943, 23.467], [0.339, 6.325, 19.698], [7.376, 8.661, 22.083], [2.125, 0.644, 23.836], [3.876, 1.939, 23.468], [9.339, 3.496, 18.786], [2.142, 10.472, 20.281], [7.366, 8.011, 18.214], [8.917, 1.194, 15.554], [1.892, 3.428, 16.054], [10.149, 3.046, 15.375], [7.365, 2.641, 18.597], [1.347, 8.991, 15.516], [8.889, 5.584, 13.457], [7.175, 1.617, 16.64], [0.158, 7.509, 17.999], [0.2, 7.146, 15.934], [9.202, 2.026, 20.171], [2.874, 2.263, 14.566], [5.624, 3.13, 16.803], [5.626, 10.244, 14.22], [5.685, 5.416, 16.313], [6.582, 1.963, 14.631], [9.836, 10.084, 14.927], [9.063, 7.362, 19.905], [7.917, 9.785, 13.858], [10.271, 5.158, 15.065], [5.559, 1.969, 20.09], [5.127, 7.524, 16.458], [6.363, 3.583, 12.468]]}, "structure_after_r2SCAN": {"cell_angstrom": [10.5, 10.5, 29.0], "elements": "O O O O O O Si O O O O Si O Si O O O O O O Si Si O O O Si O O Si Si O O Si O O O Si Si O O O Si O Si O Si O O O O O Si Si Si O O Si Si O Si O Si O Si O O O Si O O O Si O Hf Hf O O Hf O Hf Hf O O Hf O O Hf O O O O O Hf Hf Hf O O O O O O Hf O Hf O O O Hf O Hf O Hf Hf Hf O O Hf O O O O O O Hf O O O O O O O O Hf O O O Hf Hf O O Hf Hf O O O O Zr O O Eu Zr O Eu O Zr O Eu Eu O Zr O O O O O O", "tags": "0111001010010010101010111001010000101100101101000110011100100100110111011222112211222222211111112221222212221112211111212111122211211221212221111111111111111111111111", "positions_angstrom": [[5.513, 0.102, 5.411], [9.658, 0.666, 9.694], [3.92, 3.78, 13.479], [5.895, 7.259, 10.506], [1.048, 9.253, 6.175], [4.401, 6.578, 8.3], [4.363, 3.407, 9.543], [0.268, 1.223, 5.37], [5.391, 0.843, 12.444], [9.171, 1.807, 7.356], [7.974, 6.078, 5.242], [6.1, 1.191, 11.087], [6.774, 4.021, 6.22], [9.333, 6.546, 7.984], [8.774, 3.363, 13.667], [2.059, 8.61, 8.489], [8.727, 9.425, 11.435], [5.366, 3.629, 8.302], [9.586, 6.591, 9.577], [2.837, 3.448, 8.862], [4.958, 7.78, 9.272], [8.251, 4.642, 6.021], [4.318, 4.458, 10.808], [10.368, 5.765, 11.927], [5.152, 5.992, 12.726], [6.03, 10.327, 8.426], [4.247, 4.987, 6.258], [6.331, 10.504, 9.976], [10.263, 1.562, 8.509], [2.219, 8.818, 10.077], [8.074, 7.434, 7.429], [4.642, 2.486, 6.003], [9.298, 1.867, 5.736], [9.106, 3.44, 5.299], [10.319, 0.831, 12.189], [2.879, 0.58, 5.91], [7.116, 3.385, 13.835], [4.88, 4.435, 12.336], [4.71, 0.629, 7.885], [7.489, 8.835, 5.315], [2.249, 1.251, 13.027], [4.408, 0.924, 6.295], [1.27, 7.691, 10.762], [1.417, 1.052, 11.679], [7.22, 0.104, 7.372], [5.784, 7.374, 12.137], [5.75, 8.758, 8.188], [9.016, 5.047, 7.41], [2.831, 7.26, 6.354], [1.565, 2.506, 10.959], [1.863, 10.274, 10.757], [1.318, 0.357, 6.291], [1.547, 7.996, 7.081], [1.472, 3.573, 9.721], [5.176, 8.576, 12.946], [1.343, 5.154, 9.954], [7.268, 7.373, 5.996], [4.265, 6.544, 6.678], [7.742, 1.479, 11.375], [5.257, 3.793, 6.689], [1.049, 0.831, 7.828], [8.402, 8.704, 12.851], [5.643, 7.14, 6.035], [7.098, 10.354, 5.76], [5.062, 2.149, 10.282], [3.814, 8.54, 10.178], [0.276, 7.023, 7.364], [9.03, 0.512, 11.169], [7.434, 7.397, 12.587], [0.165, 3.057, 8.951], [8.124, 0.929, 5.098], [0.392, 6.328, 10.55], [0.338, 5.206, 18.053], [0.326, 2.239, 23.36], [0.327, 7.494, 23.358], [5.58, 3.392, 23.782], [6.049, 10.664, 16.564], [5.393, 3.762, 18.678], [9.081, 8.643, 23.783], [9.078, 10.078, 22.254], [0.273, 1.035, 19.687], [9.174, 10.259, 20.127], [2.072, 8.641, 23.784], [7.326, 7.495, 23.363], [7.326, 0.989, 21.774], [3.826, 0.989, 21.772], [2.077, 4.828, 22.261], [5.577, 8.643, 23.791], [9.077, 6.201, 23.732], [5.525, 5.163, 20.184], [3.586, 0.845, 15.448], [0.454, 10.529, 17.934], [5.463, 9.106, 17.77], [2.044, 10.544, 16.628], [7.371, 1.279, 19.758], [9.663, 8.095, 13.713], [7.33, 3.716, 21.967], [3.827, 6.24, 21.776], [0.33, 6.232, 21.779], [8.906, 3.484, 16.739], [0.328, 3.706, 21.969], [3.826, 7.491, 23.363], [5.574, 0.951, 23.728], [2.076, 10.076, 22.253], [3.832, 5.254, 17.976], [0.327, 8.956, 21.96], [2.08, 6.199, 23.733], [5.578, 4.832, 22.257], [3.602, 10.166, 17.98], [3.932, 0.911, 19.637], [8.064, 0.535, 18.037], [5.576, 10.08, 22.259], [9.081, 4.83, 22.26], [7.124, 6.726, 19.56], [5.213, 7.631, 19.345], [9.039, 5.135, 20.09], [2.085, 4.033, 18.051], [5.664, 10.287, 19.906], [2.075, 3.388, 23.79], [6.954, 4.828, 14.624], [3.827, 3.714, 21.972], [9.205, 8.988, 16.228], [2.108, 4.932, 20.044], [3.658, 6.436, 19.736], [2.079, 7.536, 19.752], [9.076, 0.949, 23.727], [3.828, 8.963, 21.974], [0.326, 0.982, 21.775], [6.84, 5.539, 17.997], [3.446, 2.616, 18.601], [7.326, 6.242, 21.779], [0.633, 2.714, 18.611], [9.132, 9.142, 18.323], [9.077, 3.391, 23.786], [5.575, 6.201, 23.731], [0.926, 1.361, 15.356], [7.327, 2.245, 23.356], [0.298, 6.589, 19.612], [7.326, 8.963, 21.972], [2.076, 0.946, 23.725], [3.826, 2.241, 23.357], [9.3, 3.756, 18.707], [2.082, 10.779, 20.188], [7.301, 8.33, 18.187], [8.912, 1.328, 15.492], [1.888, 3.613, 16.014], [10.138, 3.168, 15.306], [7.32, 2.949, 18.545], [1.311, 9.181, 15.479], [8.881, 5.68, 13.354], [7.176, 1.862, 16.588], [0.156, 7.806, 17.98], [0.21, 7.252, 15.91], [9.151, 2.303, 20.088], [2.85, 2.384, 14.536], [5.572, 3.367, 16.733], [5.549, 10.282, 14.273], [5.59, 5.677, 16.155], [6.561, 2.093, 14.601], [9.825, 10.226, 14.864], [9.01, 7.617, 19.807], [7.885, 9.878, 13.845], [10.26, 5.231, 15.004], [5.512, 2.239, 19.974], [5.083, 7.884, 16.334], [6.356, 3.682, 12.406]]}, "run_times": ["melt and quench of 2 cells with the learned potential PET-MAD, 64 runs (166 atoms): 3,130 to 5,239 s each on 4 vCPUs (AMD EPYC, Intel Xeon).", "r²SCAN relaxation in VASP, 128 runs (166 atoms): 823 to 12,157 s each on 16 vCPUs (AMD EPYC, Intel Xeon).", "HSE06 single point in VASP, 4 runs (166 atoms): 1,653 to 2,322 s each on 16 vCPUs (AMD EPYC, Intel Xeon)."]}